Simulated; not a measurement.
{"formula": "SrMoON2", "space_group": "P1", "property": "orbital make-up of the electronic states", "method": {"name": "r²SCAN, with Löwdin's projections of the states", "program": "our DFT code", "known_error": "In our tests on 61 crystals, our DFT code and VASP agreed within 0.05 eV on a centre and 1 point on a share nine times in ten, but another choice of orbitals often changes a share by 10 to 60% of itself, and typically moves a centre by 0.1 eV, or by 0.3 for an early metal's d and 0.7 for a metal's p."}, "notes": ["Our DFT code projects the states on free atoms' orbitals, made orthogonal by Löwdin's method, and our own script averages over energy, so counts and shares are approximate.", "A shell's centre is the mean energy of the middle 80% of its filled states, over all its element's atoms, and its marks are the means around their 10% and 90% points. Its count includes its share of the bonds, so a formally empty shell has one too.", "What a shell has below the lowest energy that is counted, as in the 2s bands of N, O and F, is left out, so its count can be short.", "Energies are from the valence-band top, and states are counted down to −12 eV. A shell may have gaps between its marks, so its centre is a mean and needn't be a level. Weight in a distant band can pull a mark far out, and the centre too.", "The shares of the highest filled and the lowest empty state are means over any states that are degenerate with them. Those within 0.3 eV can differ, since a flatter band nearby can outweigh that state.", "The rest of the states lies in shells that aren't named, such as most elements' outer s, or in no orbital, as between the atoms. Most metals' empty p shells aren't projected on, so their neighbours' counts and shares take in part of that weight.", "The empty d shell of Sr is projected on for the shares, and not for the counts.", "The d shell of Sr is wide enough to take in part of the neighbours' states, so its weight in the filled states can be too high.", "The remaining notes are on the crystal's structure and ground state.", "The gap in r²SCAN is typically 20 to 30% too narrow, by our tests."], "values": {"filled_shells": {"Mo 4d": {"electrons_per_atom": 3.7, "centre_eV": -4.26, "lower_mark_eV": -5.6, "upper_mark_eV": -2.1}, "O 2p": {"electrons_per_atom": 5.0, "centre_eV": -3.12, "lower_mark_eV": -5.4, "upper_mark_eV": -1.3}, "N 2p": {"electrons_per_atom": 4.1, "centre_eV": -2.78, "lower_mark_eV": -5.1, "upper_mark_eV": -0.7}}, "shares_within_0.3_eV_of_the_valence_band_top_percent": {"N 2p": 78, "O 2p": 12, "Mo 4d": 4, "Sr 4d": 4, "the rest": 2}, "shares_within_0.3_eV_of_the_conduction_band_bottom_percent": {"Mo 4d": 55, "N 2p": 31, "O 2p": 8, "Sr 4d": 3, "the rest": 3}, "shares_of_the_highest_filled_state_percent": {"N 2p": 85, "O 2p": 9, "Mo 4d": 2, "Sr 4d": 2, "the rest": 2}, "shares_of_the_lowest_empty_state_percent": {"Mo 4d": 50, "N 2p": 38, "O 2p": 7, "Sr 4d": 2, "the rest": 2}}, "structure": {"cell": {"a": 5.609, "b": 5.685, "c": 9.839, "alpha": 75.33, "beta": 74, "gamma": 61.17}, "sites": [["Sr", "1a", 0, 0, 0], ["Sr", "1a", 0.228, 0.2841, 0.2435], ["Sr", "1a", 0.4872, 0.5437, 0.4799], ["Sr", "1a", 0.7428, 0.7708, 0.7432], ["Mo", "1a", 0.1072, 0.1617, 0.6083], ["Mo", "1a", 0.3952, 0.3865, 0.8533], ["Mo", "1a", 0.6302, 0.6259, 0.103], ["Mo", "1a", 0.8351, 0.9329, 0.367], ["O", "1a", 0.2409, 0.7508, 0.2723], ["O", "1a", 0.2714, 0.1744, 0.7846], ["O", "1a", 0.4901, 0.0067, 0.0406], ["O", "1a", 0.775, 0.7118, 0.2703], ["N", "1a", 0.0112, 0.4991, 0.5287], ["N", "1a", 0.2674, 0.6978, 0.7444], ["N", "1a", 0.468, 0.5324, 0.0038], ["N", "1a", 0.5165, 1.0069, 0.5044], ["N", "1a", 0.7382, 0.2445, 0.2459], ["N", "1a", 0.7605, 0.2203, 0.7693], ["N", "1a", 0.9718, 0.5125, 0.0023], ["N", "1a", 0.9976, 0.0334, 0.498]], "relaxed_in": "r²SCAN", "starting_structure": "a calculated one from the Open Quantum Materials Database"}, "ground_state": {"method": "r²SCAN", "program": "our DFT code", "energy_above_hull_meV_per_atom": 0, "magnetic_order": "none"}, "run_times": {"this_property": ["Our DFT code, r²SCAN single point with density of states, 2 runs (20 atoms, 75 k-points, 792-point k-mesh for the density of states): 2.0 to 2.1 min each on 16 vCPUs (AMD EPYC).", "Of these, the runs added for the analysis of the shells (methods run: r²SCAN) used 34 vCPU-minutes.", "Of these, the runs added for the analysis of the band edges (methods run: r²SCAN) used 33 vCPU-minutes.", "A calculation may also rest on runs that weren't added for it."]}}